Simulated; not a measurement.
{"material": "amorphous Y₂O₃ on InGaAs₂", "family": "amorphous insulators on silicon, germanium and other cubic channels", "design": {"channel": "InGaAs2", "host": "Y", "guest": null, "share": 0.5, "nitrogen": 0}, "what": "one periodic stack of amorphous Y₂O₃ and InGaAs₂(001), with two interfaces", "formula": "Ga24In24Y54As40O93", "method": "A stack is periodic, with two abrupt interfaces on InGaAs₂(001), and has no native oxide, interlayer, hydrogen or fixed charge. Both of the channel's faces end in Ga and In. The insulator has just enough extra anions to take the electrons of the faces' cut bonds. The channel is an unstrained, ordered cell of eight atoms, and not a random alloy. The insulator was melted and quenched between the faces by the learned potential PET-MAD, with every mass set to 25 u, under restraints that keep the channel whole, its back bonds free of anions, the anions apart and the film unpolarised. Then r²SCAN relaxed it for up to about eight steps at one k-point, with the channel's inner planes held, and lined up the two sides by the potentials at their atoms. The insulator's edges are medians over 6 cells of the glass alone, which PET-MAD quenched and r²SCAN relaxed. They are from PBE0 with 1/ε∞ of exact exchange, in one snapshot of PET-MAD's zero-point and 300 K vibrations. The channel's edges are HSE06's at r²SCAN's lattice, with the valence edge raised as spin–orbit coupling raises r²SCAN's. The code is our DFT code, but for the channel's lattice and spin–orbit shift and the glass's ε∞, which are VASP's.", "check_against_measurements": {"summary": "This method failed its check, against internal photoemission from one group on 12 channels and photoemission from seven groups on silicon. Between channels, a change in the insulator's conduction edge over the channel's valence edge was 0.68 eV off (root mean square), where 0.5 was allowed and predicting no change gives 0.70. A change of insulator was 0.69 eV off for electrons, against 0.64, and 0.87 for holes, against 0.92. Without silica, both were about twice as far off as predicting no change. Against internal photoemission, the conduction edges of insulators other than silica lay 0.5 eV too low on silicon, on average, and 0.5 eV too high on germanium. Barriers for holes were 0.7 eV too high on average, and Al₂O₃'s and HfO₂'s on silicon 0.9 to 2.3 eV too high. Nine of the alloy channels weren't compared, SiGe among them. The channel's gap, which the barrier for electrons subtracts, is unchecked, as are the density, the permittivity and the bonds.", "properties": {}}, "caveats": ["The potential feels no long-range field, and it sets where the ions near the interface end up, and so the interface's dipole. Melting eight pairs again in r²SCAN moved their mean barriers by up to 0.7 eV, and the standard errors leave that out.", "A stack has a gap if r²SCAN gives it over 0.3 eV at its one k-point. The others are averaged in, and the mean is unsound if they are the majority.", "By our own rule, a cell is partly crystallised if its cations' strongest Bragg peak is over half a perfect crystal's. Glassy ones have 0.15 to 0.4 of it, and some lie between.", "The hybrid's gaps of these glasses can miss those of real films by about 2 eV either way. Silica's is 9.9 eV against a measured 8.9 (Afanas'ev and Stesmans, 2000)."], "this_stack": {"electron_barrier_ev": 2.323, "hole_barrier_ev": 2.62, "r2scan_gap_at_one_k_point_ev": 1.484}, "mean_of_all_stacks": {"electron_barrier_ev": 2.441, "hole_barrier_ev": 2.502, "percent_with_a_gap": 100.0}, "partly_crystallised": false, "strongest_bragg_peak_of_the_cations": 0.4, "mean_atom_of_the_channel_faces": {"bonds_to_insulator_anions": 2.125, "bonds_to_insulator_cations": 0.0, "bonds_along_the_face": 0.0, "share_with_under_four_bonds": 0.0}, "largest_force_left_ev_angstrom": 0.067, "quench_ps": 13.8, "structure_from_learned_potential": {"lattice_angstrom": [[11.782, 0.0, 0.0], [0.0, 11.782, 0.0], [0.0, 0.0, 32.873]], "sites_fractional": [["Ga", 0.9839, 0.9896, 0.4373], ["In", 0.2949, 0.2972, 0.4477], ["Ga", 0.9843, 0.5125, 0.4424], ["In", 0.2946, 0.7617, 0.4701], ["Ga", 0.4842, 0.0145, 0.4586], ["In", 0.7945, 0.2781, 0.45], ["Ga", 0.5057, 0.5045, 0.4393], ["In", 0.7582, 0.7712, 0.4553], ["As", 0.1165, 0.3806, 0.4062], ["As", 0.3908, 0.1359, 0.4047], ["As", 0.125, 0.8607, 0.4073], ["As", 0.3814, 0.6421, 0.4058], ["As", 0.6263, 0.3682, 0.4037], ["As", 0.8852, 0.1351, 0.3992], ["As", 0.608, 0.8855, 0.4126], ["As", 0.8746, 0.6434, 0.401], ["Ga", 0.0088, 0.2562, 0.3573], ["In", 0.2501, 0.001, 0.3614], ["Ga", 0.005, 0.7557, 0.358], ["In", 0.2507, 0.5069, 0.36], ["Ga", 0.5052, 0.251, 0.3579], ["In", 0.7438, 0.9981, 0.3602], ["Ga", 0.5016, 0.7572, 0.3607], ["In", 0.7508, 0.5025, 0.3582], ["As", 0.1151, 0.125, 0.3136], ["As", 0.385, 0.375, 0.3136], ["As", 0.1151, 0.625, 0.3136], ["As", 0.385, 0.875, 0.3136], ["As", 0.6151, 0.125, 0.3136], ["As", 0.885, 0.375, 0.3136], ["As", 0.6151, 0.625, 0.3136], ["As", 0.885, 0.875, 0.3136], ["Ga", 0.0, 0.0, 0.2688], ["In", 0.25, 0.25, 0.2688], ["Ga", 0.0, 0.5, 0.2688], ["In", 0.25, 0.75, 0.2688], ["Ga", 0.5, 0.0, 0.2688], ["In", 0.75, 0.25, 0.2688], ["Ga", 0.5, 0.5, 0.2688], ["In", 0.75, 0.75, 0.2688], ["As", 0.1151, 0.375, 0.224], ["As", 0.385, 0.125, 0.224], ["As", 0.1151, 0.875, 0.224], ["As", 0.385, 0.625, 0.224], ["As", 0.6151, 0.375, 0.224], ["As", 0.885, 0.125, 0.224], ["As", 0.6151, 0.875, 0.224], ["As", 0.885, 0.625, 0.224], ["Ga", 0.0, 0.25, 0.1792], ["In", 0.25, 0.0, 0.1792], ["Ga", 0.0, 0.75, 0.1792], ["In", 0.25, 0.5, 0.1792], ["Ga", 0.5, 0.25, 0.1792], ["In", 0.75, 0.0, 0.1792], ["Ga", 0.5, 0.75, 0.1792], ["In", 0.75, 0.5, 0.1792], ["As", 0.1151, 0.125, 0.1344], ["As", 0.385, 0.375, 0.1344], ["As", 0.1151, 0.625, 0.1344], ["As", 0.385, 0.875, 0.1344], ["As", 0.6151, 0.125, 0.1344], ["As", 0.885, 0.375, 0.1344], ["As", 0.6151, 0.625, 0.1344], ["As", 0.885, 0.875, 0.1344], ["Ga", 0.9956, 0.001, 0.0886], ["In", 0.2449, 0.2545, 0.089], ["Ga", 0.0022, 0.4968, 0.0869], ["In", 0.2451, 0.7546, 0.0912], ["Ga", 0.4976, 0.002, 0.0932], ["In", 0.7501, 0.254, 0.0859], ["Ga", 0.5036, 0.4981, 0.0887], ["In", 0.7553, 0.7473, 0.0886], ["As", 0.1144, 0.3719, 0.039], ["As", 0.3856, 0.1238, 0.049], ["As", 0.1065, 0.8618, 0.0431], ["As", 0.3891, 0.6365, 0.0479], ["As", 0.6107, 0.3826, 0.0364], ["As", 0.9033, 0.138, 0.042], ["As", 0.6143, 0.881, 0.0497], ["As", 0.8966, 0.6322, 0.0388], ["Ga", 0.9962, 0.2884, 0.9777], ["In", 0.2543, 0.9867, 0.0077], ["Ga", 0.0428, 0.7128, 0.9882], ["In", 0.252, 0.519, 0.0048], ["Ga", 0.5126, 0.2138, 0.9986], ["In", 0.7409, 0.0221, 0.0107], ["Ga", 0.4792, 0.7832, 0.0056], ["In", 0.7705, 0.5071, 0.9925], ["Y", 0.9047, 0.6936, 0.5861], ["Y", 0.6725, 0.0107, 0.8416], ["O", 0.5538, 0.5973, 0.5785], ["Y", 0.9881, 0.3171, 0.7659], ["O", 0.0237, 0.7378, 0.8046], ["O", 0.9672, 0.1353, 0.5704], ["O", 0.1616, 0.0493, 0.9586], ["O", 0.2949, 0.9088, 0.7282], ["Y", 0.5128, 0.736, 0.6204], ["O", 0.7079, 0.0409, 0.5611], ["Y", 0.7937, 0.061, 0.7444], ["Y", 0.2456, 0.1823, 0.924], ["Y", 0.9169, 0.312, 0.5802], ["O", 0.5546, 0.7296, 0.9602], ["O", 0.1671, 0.8982, 0.8352], ["O", 0.8332, 0.3525, 0.8843], ["O", 0.7277, 0.594, 0.934], ["O", 0.4796, 0.5805, 0.8729], ["O", 0.3619, 0.7921, 0.8047], ["O", 0.8807, 0.8995, 0.4692], ["Y", 0.2106, 0.0329, 0.4997], ["Y", 0.4459, 0.2265, 0.6474], ["Y", 0.5288, 0.9679, 0.6884], ["Y", 0.043, 0.5509, 0.8202], ["O", 0.3779, 0.442, 0.6876], ["O", 0.2438, 0.0543, 0.5649], ["O", 0.1542, 0.2793, 0.7351], ["O", 0.5439, 0.5775, 0.7612], ["Y", 0.2431, 0.4799, 0.7343], ["Y", 0.0028, 0.2743, 0.8803], ["O", 0.2915, 0.6634, 0.7343], ["Y", 0.0175, 0.9299, 0.6934], ["Y", 0.0074, 0.777, 0.5022], ["O", 0.3124, 0.446, 0.5654], ["O", 0.0627, 0.5975, 0.4799], ["O", 0.5886, 0.578, 0.4797], ["Y", 0.4735, 0.9764, 0.9282], ["Y", 0.7492, 0.2556, 0.9344], ["Y", 0.7445, 0.7602, 0.6875], ["Y", 0.1805, 0.8119, 0.7725], ["O", 0.1099, 0.3251, 0.9377], ["O", 0.8897, 0.2132, 0.7259], ["O", 0.1899, 0.6358, 0.8686], ["O", 0.1219, 0.0865, 0.6729], ["O", 0.3947, 0.8992, 0.9828], ["O", 0.6183, 0.8514, 0.7334], ["O", 0.9331, 0.1762, 0.9387], ["Y", 0.3377, 0.9821, 0.8369], ["Y", 0.6306, 0.2139, 0.5456], ["Y", 0.5558, 0.4862, 0.6991], ["Y", 0.7473, 0.5244, 0.5104], ["Y", 0.0535, 0.7747, 0.8771], ["Y", 0.4826, 0.4801, 0.8162], ["O", 0.7619, 0.6693, 0.8214], ["O", 0.5111, 0.005, 0.8111], ["O", 0.7144, 0.4081, 0.7232], ["O", 0.5994, 0.3739, 0.9279], ["Y", 0.8693, 0.0402, 0.5253], ["O", 0.6619, 0.4414, 0.8274], ["O", 0.838, 0.6529, 0.7353], ["Y", 0.1532, 0.5209, 0.532], ["Y", 0.5247, 0.5437, 0.9356], ["O", 0.6199, 0.4041, 0.5406], ["O", 0.4469, 0.7983, 0.6804], ["O", 0.1578, 0.8559, 0.6286], ["O", 0.9539, 0.613, 0.8754], ["O", 0.6695, 0.1751, 0.876], ["O", 0.8126, 0.919, 0.9661], ["O", 0.2619, 0.2837, 0.6339], ["O", 0.1277, 0.5951, 0.9677], ["O", 0.9339, 0.3224, 0.6463], ["Y", 0.7578, 0.2843, 0.8269], ["O", 0.3909, 0.0992, 0.8857], ["Y", 0.2354, 0.0863, 0.7304], ["O", 0.5842, 0.3525, 0.6534], ["O", 0.6312, 0.9123, 0.8981], ["O", 0.3987, 0.4251, 0.4714], ["O", 0.6563, 0.8642, 0.6412], ["O", 0.9548, 0.8777, 0.558], ["Y", 0.9812, 0.9878, 0.9443], ["O", 0.6939, 0.1005, 0.6878], ["O", 0.25, 0.2162, 0.5], ["O", 0.638, 0.1351, 0.9756], ["Y", 0.8558, 0.7906, 0.7838], ["O", 0.5084, 0.0546, 0.6301], ["O", 0.3075, 0.647, 0.5204], ["O", 0.8236, 0.6967, 0.5108], ["O", 0.789, 0.2137, 0.5079], ["O", 0.8831, 0.4391, 0.8047], ["O", 0.8565, 0.8923, 0.7229], ["O", 0.1117, 0.3989, 0.8504], ["O", 0.146, 0.1544, 0.8647], ["Y", 0.4923, 0.2603, 0.8908], ["O", 0.4157, 0.846, 0.5786], ["O", 0.8593, 0.3657, 0.9745], ["Y", 0.0995, 0.274, 0.6693], ["Y", 0.2589, 0.2607, 0.5646], ["Y", 0.0285, 0.0285, 0.8255], ["Y", 0.9973, 0.6072, 0.6992], ["Y", 0.7897, 0.5384, 0.8714], ["O", 0.9418, 0.2047, 0.8189], ["O", 0.3594, 0.929, 0.4746], ["O", 0.1347, 0.4881, 0.6729], ["O", 0.0813, 0.9872, 0.7588], ["O", 0.8946, 0.6901, 0.6505], ["O", 0.3062, 0.4508, 0.7955], ["O", 0.3051, 0.1293, 0.792], ["O", 0.3738, 0.8705, 0.8914], ["Y", 0.0614, 0.9997, 0.601], ["Y", 0.2625, 0.29, 0.8269], ["O", 0.4205, 0.1943, 0.954], ["O", 0.3201, 0.6628, 0.6246], ["O", 0.6307, 0.6114, 0.6599], ["O", 0.68, 0.153, 0.787], ["O", 0.9674, 0.9465, 0.8812], ["Y", 0.2453, 0.774, 0.574], ["Y", 0.2809, 0.4817, 0.6326], ["O", 0.0593, 0.5016, 0.7542], ["O", 0.7382, 0.2646, 0.6025], ["O", 0.3171, 0.3388, 0.8887], ["O", 0.1771, 0.843, 0.5128], ["O", 0.8682, 0.433, 0.4703], ["O", 0.0745, 0.6608, 0.5639], ["Y", 0.1978, 0.4831, 0.9104], ["Y", 0.6615, 0.4651, 0.6036], ["Y", 0.7414, 0.534, 0.7732], ["O", 0.4458, 0.2179, 0.578], ["O", 0.8291, 0.9669, 0.8062], ["Y", 0.4553, 0.5211, 0.5297], ["O", 0.0887, 0.7627, 0.7112], ["Y", 0.7165, 0.7911, 0.9356], ["O", 0.4282, 0.13, 0.7114], ["Y", 0.7671, 0.28, 0.6767], ["Y", 0.4415, 0.0235, 0.5678], ["Y", 0.3542, 0.7145, 0.8632], ["O", 0.9133, 0.9786, 0.6409], ["Y", 0.2623, 0.7736, 0.6776], ["O", 0.0909, 0.3701, 0.5634], ["Y", 0.4928, 0.1577, 0.7763], ["Y", 0.4607, 0.7524, 0.7494], ["O", 0.8254, 0.5144, 0.574], ["O", 0.0197, 0.8004, 0.9437], ["Y", 0.7397, 0.0246, 0.6246], ["O", 0.3474, 0.5106, 0.9506], ["O", 0.4659, 0.2922, 0.8229], ["O", 0.5206, 0.0834, 0.5066], ["O", 0.0345, 0.0519, 0.4853]]}, "structure_after_r2scan": {"lattice_angstrom": [[11.782, 0.0, 0.0], [0.0, 11.782, 0.0], [0.0, 0.0, 32.873]], "sites_fractional": [["Ga", 0.9807, 0.9811, 0.4372], ["In", 0.2909, 0.2882, 0.4473], ["Ga", 0.9813, 0.5065, 0.4414], ["In", 0.2931, 0.7507, 0.4698], ["Ga", 0.4808, 0.0061, 0.4582], ["In", 0.7967, 0.2698, 0.4511], ["Ga", 0.503, 0.4969, 0.4388], ["In", 0.7565, 0.762, 0.4549], ["As", 0.114, 0.3744, 0.4059], ["As", 0.3897, 0.1302, 0.4041], ["As", 0.1236, 0.8546, 0.407], ["As", 0.3814, 0.6369, 0.4052], ["As", 0.6257, 0.3603, 0.4045], ["As", 0.8848, 0.1295, 0.399], ["As", 0.606, 0.8785, 0.4123], ["As", 0.8734, 0.639, 0.4001], ["Ga", 0.0062, 0.2532, 0.3572], ["In", 0.247, 0.9971, 0.3617], ["Ga", 0.0032, 0.7531, 0.3578], ["In", 0.248, 0.5035, 0.3605], ["Ga", 0.5031, 0.2484, 0.3579], ["In", 0.741, 0.9948, 0.3607], ["Ga", 0.5, 0.7541, 0.3604], ["In", 0.7469, 0.4978, 0.3587], ["As", 0.1151, 0.125, 0.3136], ["As", 0.385, 0.375, 0.3136], ["As", 0.1151, 0.625, 0.3136], ["As", 0.385, 0.875, 0.3136], ["As", 0.6151, 0.125, 0.3136], ["As", 0.885, 0.375, 0.3136], ["As", 0.6151, 0.625, 0.3136], ["As", 0.885, 0.875, 0.3136], ["Ga", 0.0, 0.0, 0.2688], ["In", 0.25, 0.25, 0.2688], ["Ga", 0.0, 0.5, 0.2688], ["In", 0.25, 0.75, 0.2688], ["Ga", 0.5, 0.0, 0.2688], ["In", 0.75, 0.25, 0.2688], ["Ga", 0.5, 0.5, 0.2688], ["In", 0.75, 0.75, 0.2688], ["As", 0.1151, 0.375, 0.224], ["As", 0.385, 0.125, 0.224], ["As", 0.1151, 0.875, 0.224], ["As", 0.385, 0.625, 0.224], ["As", 0.6151, 0.375, 0.224], ["As", 0.885, 0.125, 0.224], ["As", 0.6151, 0.875, 0.224], ["As", 0.885, 0.625, 0.224], ["Ga", 0.0, 0.25, 0.1792], ["In", 0.25, 0.0, 0.1792], ["Ga", 0.0, 0.75, 0.1792], ["In", 0.25, 0.5, 0.1792], ["Ga", 0.5, 0.25, 0.1792], ["In", 0.75, 0.0, 0.1792], ["Ga", 0.5, 0.75, 0.1792], ["In", 0.75, 0.5, 0.1792], ["As", 0.1151, 0.125, 0.1344], ["As", 0.385, 0.375, 0.1344], ["As", 0.1151, 0.625, 0.1344], ["As", 0.385, 0.875, 0.1344], ["As", 0.6151, 0.125, 0.1344], ["As", 0.885, 0.375, 0.1344], ["As", 0.6151, 0.625, 0.1344], ["As", 0.885, 0.875, 0.1344], ["Ga", 0.9981, 0.9989, 0.088], ["In", 0.2457, 0.2534, 0.0887], ["Ga", 0.0029, 0.4944, 0.0864], ["In", 0.2464, 0.7523, 0.091], ["Ga", 0.4982, 0.0004, 0.0926], ["In", 0.7499, 0.254, 0.0855], ["Ga", 0.5046, 0.4956, 0.0883], ["In", 0.7567, 0.7449, 0.0883], ["As", 0.1114, 0.3661, 0.0385], ["As", 0.3816, 0.1173, 0.0482], ["As", 0.1016, 0.8529, 0.0427], ["As", 0.388, 0.6308, 0.0478], ["As", 0.6061, 0.375, 0.0353], ["As", 0.9017, 0.1348, 0.0413], ["As", 0.6125, 0.876, 0.0494], ["As", 0.893, 0.624, 0.0379], ["Ga", 0.987, 0.27, 0.9765], ["In", 0.2516, 0.9762, 0.0074], ["Ga", 0.0391, 0.699, 0.9873], ["In", 0.2513, 0.5112, 0.0044], ["Ga", 0.508, 0.2015, 0.9967], ["In", 0.7406, 0.0139, 0.0097], ["Ga", 0.4783, 0.7748, 0.0052], ["In", 0.7673, 0.4944, 0.9918], ["Y", 0.9008, 0.6825, 0.5849], ["Y", 0.6663, 0.9908, 0.8405], ["O", 0.5479, 0.5812, 0.5782], ["Y", 0.9812, 0.2955, 0.7651], ["O", 0.0158, 0.7164, 0.8037], ["O", 0.9671, 0.124, 0.5712], ["O", 0.1555, 0.0342, 0.9581], ["O", 0.2841, 0.8883, 0.7266], ["Y", 0.5046, 0.7183, 0.6194], ["O", 0.7079, 0.0299, 0.5606], ["Y", 0.7868, 0.0407, 0.7432], ["Y", 0.2392, 0.1648, 0.9225], ["Y", 0.9123, 0.3001, 0.579], ["O", 0.5513, 0.7155, 0.9603], ["O", 0.1584, 0.8756, 0.8344], ["O", 0.8258, 0.3339, 0.882], ["O", 0.7222, 0.579, 0.933], ["O", 0.4704, 0.5619, 0.8718], ["O", 0.3536, 0.7718, 0.8036], ["O", 0.8781, 0.8903, 0.4687], ["Y", 0.2072, 0.0203, 0.4987], ["Y", 0.4385, 0.2105, 0.6462], ["Y", 0.5209, 0.9494, 0.6865], ["Y", 0.0334, 0.5296, 0.8187], ["O", 0.3701, 0.421, 0.6858], ["O", 0.2398, 0.0405, 0.564], ["O", 0.147, 0.2582, 0.7337], ["O", 0.537, 0.5595, 0.7599], ["Y", 0.235, 0.4599, 0.7327], ["Y", 0.9953, 0.2538, 0.8786], ["O", 0.2842, 0.643, 0.7332], ["Y", 0.009, 0.9064, 0.6919], ["Y", 0.0044, 0.7656, 0.5016], ["O", 0.307, 0.4301, 0.5639], ["O", 0.0617, 0.5893, 0.4787], ["O", 0.5837, 0.5693, 0.4797], ["Y", 0.4678, 0.9596, 0.9263], ["Y", 0.742, 0.2405, 0.9328], ["Y", 0.7367, 0.7403, 0.6861], ["Y", 0.1731, 0.7905, 0.7713], ["O", 0.1017, 0.3065, 0.9366], ["O", 0.8813, 0.1944, 0.725], ["O", 0.1823, 0.6151, 0.8678], ["O", 0.1115, 0.067, 0.6709], ["O", 0.3916, 0.8891, 0.9821], ["O", 0.6099, 0.8351, 0.732], ["O", 0.9236, 0.1583, 0.9367], ["Y", 0.327, 0.9632, 0.8362], ["Y", 0.628, 0.2012, 0.5453], ["Y", 0.5469, 0.4677, 0.6979], ["Y", 0.7423, 0.5139, 0.51], ["Y", 0.0443, 0.7522, 0.8757], ["Y", 0.4746, 0.4622, 0.8147], ["O", 0.7568, 0.648, 0.8196], ["O", 0.5023, 0.9846, 0.8118], ["O", 0.7024, 0.3866, 0.7226], ["O", 0.5921, 0.3592, 0.9259], ["Y", 0.8698, 0.0289, 0.5258], ["O", 0.6531, 0.4219, 0.8259], ["O", 0.8294, 0.6319, 0.7335], ["Y", 0.15, 0.5084, 0.5304], ["Y", 0.5192, 0.5288, 0.9348], ["O", 0.6151, 0.3911, 0.5394], ["O", 0.4385, 0.7788, 0.6797], ["O", 0.1504, 0.8384, 0.6282], ["O", 0.9456, 0.5903, 0.874], ["O", 0.6613, 0.1566, 0.875], ["O", 0.8087, 0.9077, 0.9655], ["O", 0.2527, 0.2658, 0.6326], ["O", 0.127, 0.5843, 0.967], ["O", 0.9266, 0.3085, 0.646], ["Y", 0.7493, 0.2644, 0.8251], ["O", 0.3815, 0.0822, 0.8843], ["Y", 0.2266, 0.0658, 0.7289], ["O", 0.5778, 0.3351, 0.6524], ["O", 0.6268, 0.8953, 0.8978], ["O", 0.3948, 0.4164, 0.4699], ["O", 0.6474, 0.8448, 0.6401], ["O", 0.9524, 0.8661, 0.5571], ["Y", 0.9766, 0.9704, 0.9423], ["O", 0.6887, 0.0814, 0.6863], ["O", 0.2471, 0.2033, 0.4988], ["O", 0.6356, 0.1258, 0.9754], ["Y", 0.8492, 0.7695, 0.782], ["O", 0.5048, 0.0389, 0.6286], ["O", 0.3035, 0.634, 0.5196], ["O", 0.8197, 0.686, 0.5105], ["O", 0.7909, 0.206, 0.5093], ["O", 0.8743, 0.4169, 0.8027], ["O", 0.8483, 0.8715, 0.7216], ["O", 0.1041, 0.3775, 0.8484], ["O", 0.1381, 0.1332, 0.8635], ["Y", 0.4855, 0.2428, 0.8892], ["O", 0.4093, 0.8318, 0.5785], ["O", 0.8535, 0.3529, 0.9721], ["Y", 0.0913, 0.2559, 0.6683], ["Y", 0.2515, 0.2461, 0.5635], ["Y", 0.0187, 0.0062, 0.824], ["Y", 0.9881, 0.5854, 0.6974], ["Y", 0.7801, 0.5184, 0.8705], ["O", 0.9319, 0.1826, 0.8179], ["O", 0.3586, 0.9187, 0.4747], ["O", 0.1279, 0.47, 0.6716], ["O", 0.0722, 0.9661, 0.7574], ["O", 0.8876, 0.6747, 0.6494], ["O", 0.3001, 0.4286, 0.7934], ["O", 0.2969, 0.1078, 0.7904], ["O", 0.3675, 0.8524, 0.8903], ["Y", 0.0594, 0.988, 0.6023], ["Y", 0.2561, 0.2699, 0.8254], ["O", 0.4172, 0.1761, 0.952], ["O", 0.3125, 0.6449, 0.6232], ["O", 0.6233, 0.5931, 0.6594], ["O", 0.6716, 0.1298, 0.786], ["O", 0.9582, 0.9245, 0.8797], ["Y", 0.2391, 0.7599, 0.5734], ["Y", 0.2726, 0.4635, 0.6309], ["O", 0.0511, 0.48, 0.7527], ["O", 0.7334, 0.2558, 0.6013], ["O", 0.3093, 0.3204, 0.8872], ["O", 0.1746, 0.8306, 0.5118], ["O", 0.8662, 0.4266, 0.4696], ["O", 0.0696, 0.6481, 0.5622], ["Y", 0.1918, 0.4635, 0.9096], ["Y", 0.6573, 0.4494, 0.6029], ["Y", 0.7331, 0.5135, 0.7717], ["O", 0.4394, 0.2035, 0.5777], ["O", 0.8225, 0.9452, 0.8048], ["Y", 0.4506, 0.5068, 0.5291], ["O", 0.0802, 0.7399, 0.7102], ["Y", 0.7134, 0.7764, 0.936], ["O", 0.4203, 0.1087, 0.7102], ["Y", 0.759, 0.2616, 0.6755], ["Y", 0.436, 0.0094, 0.5668], ["Y", 0.3456, 0.6963, 0.8623], ["O", 0.9058, 0.9579, 0.6395], ["Y", 0.254, 0.7522, 0.6767], ["O", 0.0859, 0.359, 0.5623], ["Y", 0.4844, 0.135, 0.7756], ["Y", 0.4535, 0.7344, 0.7481], ["O", 0.8198, 0.5037, 0.5732], ["O", 0.0107, 0.7825, 0.9424], ["Y", 0.7327, 0.0037, 0.6239], ["O", 0.3423, 0.4932, 0.9497], ["O", 0.4582, 0.2722, 0.8211], ["O", 0.5188, 0.0725, 0.5064], ["O", 0.0316, 0.0434, 0.4851]]}, "definitions": "The barrier for holes is the channel's valence edge less the insulator's, and that for electrons is the insulator's conduction edge less the channel's. By our own rule, the glass's valence edge passes over one filled level for every 20 anions, which in oxides usually puts it 0.2 to 0.7 eV under the highest, and with nitrogen can put it further. Its conduction edge passes over up to as many empty levels that are spread over fewer than ten atoms.", "run_times": ["r²SCAN and HSE06 on the channel's crystal in our DFT code (8 atoms): 279 s on 16 vCPUs (AMD EPYC).", "melt, quench and vibrations of the glass with PET-MAD, 6 runs (100 atoms): 794 to 1,457 s each on 4 vCPUs (AMD EPYC, Intel Xeon).", "r²SCAN relaxation of the glass in our DFT code, 6 runs (100 atoms): 71 to 793 s each on 16 vCPUs (AMD EPYC, Intel Xeon).", "levels of the glass in our DFT code, once with HSE06 and twice with dielectric-dependent PBE0, 6 runs (100 atoms): 268 to 374 s each on 16 vCPUs (AMD EPYC, Intel Xeon).", "melt and quench of the insulator on the channel with PET-MAD, 10 runs (235 atoms): 1,057 to 1,634 s each on 16 vCPUs (AMD EPYC).", "r²SCAN relaxation of the stack in our DFT code, 10 runs (235 atoms): 208 to 559 s each on 16 vCPUs (AMD EPYC, Intel Xeon)."]}